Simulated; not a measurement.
{"subject": "GaSb with Te on 1.56% of the Sb sites (2.7×10²⁰ cm⁻³)", "series": ["Dopants on 1.56% of the Sb sites of GaSb (2.7×10²⁰ cm⁻³)", "Te on Sb in GaSb"], "host": {"name": "GaSb", "space_group": "F-43m", "conventional_vectors_ang": {"a": [0.0, 0.0, -6.105], "b": [0.0, 6.105, 0.0], "c": [6.105, 0.0, 0.0]}, "about": "Its lattice was relaxed beforehand in our DFT code, with r²SCAN+rVV10.", "conduction_edge_at": "Γ", "valence_edge_at": "Γ"}, "cell": {"about": "One neutral dopant in a periodic cell with the undoped lattice, so the dopants form an ordered array, all of them substitutional, with no pairs, clusters or compensating defects. It doesn't show whether so much can be dissolved, or how much of it would be active in a real sample. In particular, one neutral dopant can't form a negative DX centre by taking another's electron.", "formula": "Ga64Sb63Te", "nearest_dopants_apart_ang": 17.3, "vectors_ang": [[0.0, 12.209, 12.209], [12.209, 0.0, 12.209], [12.209, 12.209, 0.0]]}, "structure": {"method": "r²SCAN in VASP 6.6.1 (our patched build), on a k-mesh of 3×3×3, through Γ, with our own optimiser. PBEsol first relaxed 6 starts with no symmetry in a cell of 64 atoms: the dopant on its site, with its neighbours moved out or in, with a bond broken in either of two ways, and shaken. r²SCAN then relaxed the lowest few there, each with the symmetry that it nearly had, and the best once more with no symmetry and a bond stretched. The lowest, and up to three others that might be lower at this concentration, were then relaxed in this cell. A form with less symmetry is taken only if it's lower by about 0.03 eV. In r²SCAN, a dopant whose valence differs from the replaced atom's began with a moment, and unless one is given lost it, or was lower without it. A hybrid's own relaxation, which wasn't run, might trap a carrier that this leaves free.", "site": "Sb site, beside 4 Ga", "point_group": "-43m", "keeps_the_site's_symmetry": true, "dopant's_move_ang": 0.0, "bonds_ang": ["Ga 2.744", "Ga 2.744", "Ga 2.744", "Ga 2.744"], "the_replaced_atom's_bonds_ang": ["Ga 2.643", "Ga 2.643", "Ga 2.643", "Ga 2.643"], "atoms_near_the_dopant_ang": ["Te 0.000 0.000 0.000", "Ga -1.584 -1.584 -1.584", "Ga 1.584 1.584 -1.584", "Ga 1.584 -1.584 1.584", "Ga -1.584 1.584 1.584"]}, "lattice_strain": {"no_result": "It's left out, as this cell's k-mesh is too coarse. "}, "bands": {"method": "Each method is a self-consistent run in VASP 6.6.1 (our patched build) on the structure above, with a Gaussian smearing of 0.08 eV and no spin–orbit coupling. Our own script unfolds its orbitals by projecting them on the host's Bloch states. A doped cell's band edge is where most of the weight of the host's edge state has gone, so the dopant's own states may lie in the gap beyond it. Where the dopant splits degenerate states, an edge or valley is the mean of those that fold onto one k-point of the cell. Changes are from the same cell with no dopant, and an edge's own shift is against the mean potential at the cores of the host's atoms beyond the dopant's neighbours. A share on an atom is that of the weight within all the atoms' spheres. Carriers count as free where over half of their orbital (or 35%, if that gives a whole number of them) lies on the host's few states nearest the edge, or nearly all on its nearest dozen, and the edge itself holds some. Two filled orbitals that share one such state evenly count as one. The plane waves reach 430 eV, with the PAW files Ga_d_GW, Sb_GW and Te_GW. The undoped host's Fermi surface for that many carriers comes from fine k-meshes of its primitive cell, in the same method, at 0 K, and gives the rigid bands' values. The unfolded band's shift and slope at 2 pairs of k-points then give the values with the dopant, and those with the same carriers in a uniform background in its place. Those points lie away from the array's Bragg planes, on HSE06's surface for the nearest of 0.5, 1, 2 or 3 carriers in the cell. An ordered array also slows an orbital just by mixing in the host's states that it folds nearby, as a random alloy wouldn't. So the slope is divided by that which the same mixture of up to 14 of the nearest would have in the rigid bands. The Fermi level and the edges keep the array's repulsion between those states, except among nearly level ones, whose mean is taken. The optical mass is ne²/ε₀ωp², with ωp unscreened, so a measured plasma edge lies lower by about √ε∞. It has no enhancement by phonons. None of these functionals has the carriers' dynamical screening, which narrows a real doped crystal's gap, and only the hybrid has part of their exchange. The absorption edge is the lowest vertical transition that the carriers don't block, whether or not it's allowed, with no excitons or band tails. The band that holds no carriers is taken to shift as its edge does. The array folds host states near the conduction edge onto each other, and the dopant's self-consistent potential mixes them. The scattering potential is the root-mean-square matrix element between those that first become nearly level, about 0.18 eV from the edge and 0.89 Å⁻¹ apart, times the cell's volume. Where a second band is nearly level at the same wavevector, the mean includes the element with it too, which may be zero by symmetry. In the Born approximation the rate of scattering between them goes as its square. It isn't a mobility, and says nothing of scattering between other states. It's left out where the dopant mixes them strongly with further levels.", "known_error": "The masses missed our check against measured plasma energies: for 10 pairs of host and dopant, HSE06's median error was 32%, and the meta-GGAs' 19 to 34%. In HSE06, Mo in In₂O₃ got no mass, and counts as a miss. P in Ge was within 1%, Sn in In₂O₃ about 10% too light, C in GaAs 45% too heavy, and Nb in SrTiO₃ 65% too light. Two labs' masses for Al in ZnO themselves differ by a factor of 1.8. The rise of the absorption edge, or of the Fermi level over the valence edge, missed our check: for 10 donors in oxides and GaN, HSE06's was always above the measured one, by a median of 0.24 eV, or 82%, and the meta-GGAs' by 0.23 to 0.29 eV. It had the right order in 39 of the 41 pairs of one lab's samples that differ by over 0.05 eV. The gap's narrowing by carriers missed our check: for Si in β-Ga₂O₃ and Zn in GaAs, HSE06 gave only about 12% of that inferred from measurements, and the meta-GGAs about 5%. In our tests on F in ZnO and Al in Si, a cutoff of 620 eV with finer grids moved the meta-GGAs' change of gap, Fermi level and mass by at most 1%. For Al in 54 atoms of Si, a finer k-mesh moved HSE06's by 3%, 1% and under 1%. The array's shape matters. For 147 dopants in two shapes of cell, scaled to one concentration, r²SCAN's change of gap differed by a median of 0.012 eV (28% of it), and for one in ten by over 0.04 eV, or more than its own size. Between two shapes of cell, for 120 donors and acceptors in r²SCAN, the dopant's effect on the Fermi level differed by a median of 0.006 eV (2% of its depth), and for one in ten by over 0.04 eV (9%). Its effect on the mass differed by under 4% of the mass for nine in ten. ", "r²SCAN, a meta-GGA": {"k_mesh": "3×3×3, through Γ", "spin": "It was run without spin.", "outcome": "Each dopant gives 1 free electron to the host's conduction band, or 2.7×10²⁰ cm⁻³.", "gap_change_eV": -0.027, "conduction_edge": {"shift_eV": -0.06, "weight_kept_percent": 89, "on_the_dopant_percent": 1.8, "split_between": [{"shift_eV": -0.06, "weight_percent": 89}, {"shift_eV": 0.114, "weight_percent": 9}]}, "valence_edge": {"shift_eV": -0.033, "weight_kept_percent": 99, "on_the_dopant_percent": 0.7}, "next_valleys": [{"band": "conduction", "at": "L", "from_the_edge_when_undoped_eV": 0.194, "change_eV": 0.025}, {"band": "conduction", "at": "0.81 of the way from Γ to X", "from_the_edge_when_undoped_eV": 0.558, "change_eV": 0.023}], "free_electrons": {"with_the_dopant": {"fermi_level_above_the_conduction_edge_eV": 0.445, "fermi_level_above_the_valence_edge_eV": 0.924, "absorption_edge's_rise_eV": 0.432, "optical_mass_in_electron_masses": 0.155, "unscreened_plasma_energy_eV": 1.56}, "undoped_in_a_uniform_background": {"gap_change_eV": 0.0, "fermi_level_above_the_conduction_edge_eV": 0.422, "absorption_edge's_rise_eV": 0.437, "optical_mass_in_electron_masses": 0.151, "unscreened_plasma_energy_eV": 1.58}, "undoped_with_rigid_bands": {"fermi_level_above_the_conduction_edge_eV": 0.424, "absorption_edge's_rise_eV": 0.439, "optical_mass_in_electron_masses": 0.151, "unscreened_plasma_energy_eV": 1.58, "states_at_the_fermi_level_per_eV_cm3": 1.9e+21}, "rigid_bands'_change_with_spin_orbit_coupling": {"fermi_level's_depth_eV": -0.004, "optical_mass_percent": 1}}, "band_at_the_fermi_surface": {"slope_over_the_undoped_band's": 0.97, "at_each_pair_of_k_points": [0.97, 0.97], "with_only_the_seven_nearest_put_down_to_the_array": 0.97, "with_the_array's_own_slowing": 0.95, "weight_kept_percent": 98, "on_the_dopant_percent": 2.7, "mostly_in_its_shell": "s", "on_the_replaced_atom_when_undoped_percent": 0.8}, "scattering_potential_for_electrons_eV_ang3": 91.0}, "TASK, a meta-GGA made for band gaps": {"k_mesh": "3×3×3, through Γ", "spin": "It was run without spin.", "outcome": "Each dopant gives 1 free electron to the host's conduction band, or 2.7×10²⁰ cm⁻³.", "gap_change_eV": -0.035, "conduction_edge": {"shift_eV": -0.072, "weight_kept_percent": 91, "on_the_dopant_percent": 1.7, "split_between": [{"shift_eV": -0.072, "weight_percent": 90}, {"shift_eV": 0.123, "weight_percent": 8}]}, "valence_edge": {"shift_eV": -0.036, "weight_kept_percent": 99, "on_the_dopant_percent": 0.7}, "next_valleys": [{"band": "conduction", "at": "L", "from_the_edge_when_undoped_eV": 0.217, "change_eV": 0.025}, {"band": "conduction", "at": "0.81 of the way from Γ to X", "from_the_edge_when_undoped_eV": 0.67, "change_eV": 0.019}], "free_electrons": {"with_the_dopant": {"fermi_level_above_the_conduction_edge_eV": 0.452, "fermi_level_above_the_valence_edge_eV": 1.323, "absorption_edge's_rise_eV": 0.439, "optical_mass_in_electron_masses": 0.163, "unscreened_plasma_energy_eV": 1.53}, "undoped_in_a_uniform_background": {"gap_change_eV": -0.001, "fermi_level_above_the_conduction_edge_eV": 0.427, "absorption_edge's_rise_eV": 0.448, "optical_mass_in_electron_masses": 0.158, "unscreened_plasma_energy_eV": 1.55}, "undoped_with_rigid_bands": {"fermi_level_above_the_conduction_edge_eV": 0.431, "absorption_edge's_rise_eV": 0.453, "optical_mass_in_electron_masses": 0.158, "unscreened_plasma_energy_eV": 1.55, "states_at_the_fermi_level_per_eV_cm3": 2e+21}}, "band_at_the_fermi_surface": {"slope_over_the_undoped_band's": 0.97, "at_each_pair_of_k_points": [0.97, 0.97], "with_only_the_seven_nearest_put_down_to_the_array": 0.96, "with_the_array's_own_slowing": 0.95, "weight_kept_percent": 98, "on_the_dopant_percent": 2.7, "mostly_in_its_shell": "s", "on_the_replaced_atom_when_undoped_percent": 0.8}, "scattering_potential_for_electrons_eV_ang3": 97.0}, "LAK, a meta-GGA made for gaps and bonding": {"k_mesh": "3×3×3, through Γ", "spin": "It was run without spin.", "outcome": "Each dopant gives 1 free electron to the host's conduction band, or 2.7×10²⁰ cm⁻³.", "gap_change_eV": -0.046, "conduction_edge": {"shift_eV": -0.077, "weight_kept_percent": 76, "on_the_dopant_percent": 2.7, "split_between": [{"shift_eV": -0.077, "weight_percent": 76}, {"shift_eV": 0.054, "weight_percent": 21}]}, "valence_edge": {"shift_eV": -0.032, "weight_kept_percent": 99, "on_the_dopant_percent": 0.7}, "next_valleys": [{"band": "conduction", "at": "L", "from_the_edge_when_undoped_eV": 0.129, "change_eV": 0.043}, {"band": "conduction", "at": "0.81 of the way from Γ to X", "from_the_edge_when_undoped_eV": 0.464, "change_eV": 0.039}], "free_electrons": {"with_the_dopant": {"fermi_level_above_the_conduction_edge_eV": 0.384, "fermi_level_above_the_valence_edge_eV": 1.099, "absorption_edge's_rise_eV": 0.353, "optical_mass_in_electron_masses": 0.165, "unscreened_plasma_energy_eV": 1.51}, "undoped_in_a_uniform_background": {"gap_change_eV": -0.003, "fermi_level_above_the_conduction_edge_eV": 0.348, "absorption_edge's_rise_eV": 0.359, "optical_mass_in_electron_masses": 0.16, "unscreened_plasma_energy_eV": 1.54}, "undoped_with_rigid_bands": {"fermi_level_above_the_conduction_edge_eV": 0.349, "absorption_edge's_rise_eV": 0.363, "optical_mass_in_electron_masses": 0.16, "unscreened_plasma_energy_eV": 1.54, "states_at_the_fermi_level_per_eV_cm3": 2e+21}}, "band_at_the_fermi_surface": {"slope_over_the_undoped_band's": 0.97, "at_each_pair_of_k_points": [0.97, 0.97], "with_only_the_seven_nearest_put_down_to_the_array": 0.96, "with_the_array's_own_slowing": 0.94, "weight_kept_percent": 97, "on_the_dopant_percent": 3.0, "mostly_in_its_shell": "s", "on_the_replaced_atom_when_undoped_percent": 0.8}, "scattering_potential_for_electrons_eV_ang3": 99.0}, "no_result": {"HSE06": "It wasn't run in this cell."}}, "run_times": ["PBEsol relaxation of a doped cell in VASP, 6 runs (64 atoms): 126 to 289 s each on 16 vCPUs (AMD EPYC).", "r²SCAN relaxation of a doped cell in VASP, 3 runs (64 to 128 atoms): 733 to 6,552 s each on 32 vCPUs (Intel Xeon).", "r²SCAN bands of the doped cell in VASP (128 atoms): 5,561 s on 32 vCPUs (AMD EPYC).", "r²SCAN bands of the undoped cell in VASP (128 atoms): 4,865 s on 32 vCPUs (AMD EPYC).", "r²SCAN bands of the undoped cell with carriers in a uniform background in VASP (128 atoms): 7,520 s on 32 vCPUs (Intel Xeon).", "TASK bands of the doped cell in VASP (128 atoms): 7,565 s on 32 vCPUs (AMD EPYC).", "TASK bands of the undoped cell in VASP (128 atoms): 8,725 s on 32 vCPUs (AMD EPYC).", "TASK bands of the undoped cell with carriers in a uniform background in VASP (128 atoms): 9,955 s on 32 vCPUs (AMD EPYC).", "LAK bands of the doped cell in VASP (128 atoms): 3,882 s on 32 vCPUs (Intel Xeon).", "LAK bands of the undoped cell in VASP (128 atoms): 3,931 s on 32 vCPUs (Intel Xeon).", "LAK bands of the undoped cell with carriers in a uniform background in VASP (128 atoms): 3,638 s on 32 vCPUs (AMD EPYC).", "r²SCAN stress of the doped cell in VASP (128 atoms): 6,522 s on 60 vCPUs (Intel Xeon).", "r²SCAN stress of the undoped cell in VASP (128 atoms): 9,825 s on 60 vCPUs (Intel Xeon)."]}